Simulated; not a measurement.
{"formula": "Y2TiAlN", "space_group": "P4/mmm", "property": "a calculation that gave no result", "of": {"calculation": "magnetocrystalline anisotropy", "settings": {"functional": "r2SCAN", "self-consistent": false}}, "method": {"name": "magnetocrystalline anisotropy, for the crystal as relaxed in r²SCAN", "program": "dft"}, "notes": ["The remaining notes are on the crystal's structure and ground state.", "r²SCAN can give a metal moments that are too large, or that the real one lacks, and can choose the wrong order."], "structure": {"cell": {"a": 4.874, "c": 4.084}, "sites": [["Y", "2e", 0, 0.5, 0.5], ["Ti", "1a", 0, 0, 0], ["Al", "1c", 0.5, 0.5, 0], ["N", "1b", 0, 0, 0.5]], "relaxed_in": "r²SCAN", "starting_structure": "a calculated one from the Alexandria database"}, "ground_state": {"method": "r²SCAN", "program": "dft", "energy_above_hull_meV_per_atom": 69, "magnetic_order": "ferromagnetic"}, "notes_on_the_results": {"notes": ["The anisotropy is not settled, since the spins' response to spin–orbit coupling could not be solved."]}, "run_times": {"this_calculation": ["r²SCAN single point with force-theorem magnetic anisotropy, stopped by an error (5 atoms, 432 k-points, spin-polarised): 15 s on 16 vCPUs (Intel Xeon)."]}}